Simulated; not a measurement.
{"formula": "PrNi2B2C", "space_group": "I4/mmm", "property": "electric field gradients and quadrupole couplings", "method": {"name": "r²SCAN", "program": "our DFT code", "known_error": "In our tests on 74 crystals, 83 quadrupole couplings of various elements lay typically 10% from the measured ones, and within 25% four times in five, though small ones can be far off."}, "notes": ["The gradients are for atoms at rest. Vzz is the tensor's principal value of largest size. A coupling is the size of eQVzz/h, for the isotope's tabulated quadrupole moment Q (Stone, IAEA, INDC(NDS)-0833, 2021).", "The gradient at Ni is less sure than the known error says. In our repeats of gradients over 0.3 × 10²¹ V/m² that passed our other checks, our DFT code's and VASP's sizes differed by over a quarter at 17 of 48 sites of Ni and 12 of 44 of Ir, against 4% of all others.", "In our tests on five metals of lanthanides with 4f in the core, each relaxed in both codes, our DFT code's and VASP's gradients at atoms other than the lanthanide and Pt differed by up to a quarter, and small ones and their asymmetries by more.", "Any hyperfine field from the 4f moments of Pr is left out.", "The remaining notes are on the crystal's structure and ground state.", "Pr is calculated as trivalent, with its 4f electrons held in the core, so their moment and levels are left out. Its PAW file is pslibrary's, regenerated with an added f projector that was set by agreement with VASP."], "caution": "Some of these results are doubtful; see the notes after them.", "structure": {"cell": {"a": 3.717, "c": 9.913}, "sites": [["Pr", "2a", 0, 0, 0], ["Ni", "4d", 0, 0.5, 0.25], ["B", "4e", 0, 0, 0.3491], ["C", "2b", 0, 0, 0.5]], "relaxed_in": "r²SCAN", "starting_structure": "a calculated one from the Materials Project"}, "values": {"sites": {"Pr": {"Vzz_1e21_V_per_m2": null}, "Ni": {"Vzz_1e21_V_per_m2": 3.35, "asymmetry": 0.0, "isotope": "61Ni", "quadrupole_coupling_size_MHz": 13.1, "highest_NQR_line_MHz": 6.56}, "B": {"Vzz_1e21_V_per_m2": -1.22, "asymmetry": 0.0, "Vzz_axis": "along c (towards a neighbouring C)", "isotope": "11B", "quadrupole_coupling_size_MHz": 1.2, "highest_NQR_line_MHz": 0.601}, "C": {"Vzz_1e21_V_per_m2": -2.15, "asymmetry": 0.0}}}, "ground_state": {"method": "r²SCAN", "program": "our DFT code", "energy_above_hull_meV_per_atom": 0, "magnetic_order_without_4f_moments": "none"}, "notes_on_the_results": {"notes": ["In 10²¹ V/m², Vzz comes out as +11.8 (asymmetry 0.00) at Pr. That isn't given as a value, since the 4f electrons are frozen as a round shell, which leaves out their own gradient.", "By Löwdin's projections, B's p orbital along the axis of Vzz holds 0.96 electrons, and the two across it 0.87 each on average. These counts move charge from anions to cations, so they compare only between sites with like neighbours, and to about 0.03 electron. In our tests an imbalance of under 0.2 electron followed the gradient poorly.", "At Ni and C, a coarser mesh of k-points may change the gradient by up to a quarter, or by 0.04 × 10²¹ V/m² where it is small."]}, "run_times": {"this_property": ["Our DFT code, r²SCAN single point with electric field gradients (6 atoms, 6,561 k-points): 7 s on 16 vCPUs (AMD EPYC).", "Our DFT code, r²SCAN single point with electric field gradients (6 atoms, 3,087 k-points): 13 s on 4 vCPUs (AMD EPYC).", "Our DFT code, r²SCAN single point (6 atoms, 1,600 k-points): 13 s on 4 vCPUs (AMD EPYC).", "Together these used 3.6 vCPU-minutes."]}}